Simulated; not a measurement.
{"formula": "Ca2Rh2In3", "space_group": "C2/m", "property": "relaxed structure and formation energy", "method": {"name": "r²SCAN", "program": "dft", "known_error": "On alloys and other crystals with few anions or none in our tests, it missed measured formation enthalpies by 0.05 eV per atom and volumes by 1.5% on average. Its competing phases and elements may have used any of our builds. Put on one zero, their energies agreed within 0.13 meV per atom in nine of ten, but about one magnetic run in fifty ended in another state."}, "notes": ["A learned potential took the relaxation's first steps, and DFT finished it. No distortion of lower symmetry was looked for, except any that an order of spins or orbitals brings, so the crystal may be unstable against one.", "The hull is built from a list of measured and predicted phases of these elements, in the same method. Most of those were relaxed by a learned potential and then loosely by DFT, which in a few left the potential's cell as it was.", "In our tests the cohesive energies of 22 transition metals missed by 0.4 eV per atom on average, and a compound carries its elements' errors in proportion.", "The states at the Fermi level are averaged over about 0.1 eV.", "A label such as In1 counts that element's sites, in the structure's order.", "The formation energy is relative to fcc Ca, fcc Rh and tetragonal In.", "Our list of phases has no other structure of this formula, so none was compared."], "values": {"formation_energy_eV_per_atom": -0.621, "energy_above_hull_meV_per_atom": 4, "cohesive_energy_eV_per_atom": 3.8, "band_gap_eV": 0.0, "states_at_fermi_level_per_eV_per_atom": 0.42, "unenhanced_sommerfeld_coefficient_mJ_per_K2_per_mol_of_atoms": 0.98, "density_g_per_cm3": 6.72, "volume_Å3_per_atom": 22.24, "magnetic_order": "none", "dimensions_of_bonding": 3, "is_polar": false, "nearest_neighbours_Å": {"Rh–In": 2.67, "Ca–Rh": 2.93}, "neighbours": {"Ca": "4 Rh (1 at 2.93, 2 at 3.11 and 1 at 3.30 Å) and 8 In at 3.30 to 3.50 Å", "Rh": "5 In (2 at 2.67, 2 at 2.81 and 1 at 2.82 Å), 4 Ca (1 at 2.93, 2 at 3.11 and 1 at 3.30 Å) and 1 Rh at 3.26 Å", "In1": "4 Rh at 2.67 Å, 2 In at 3.17 Å and 6 Ca (2 at 3.39 and 4 at 3.40 Å) [distorted icosahedron]", "In2": "3 Rh (2 at 2.81 and 1 at 2.82 Å), 4 In (2 at 3.04, 1 at 3.17 and 1 at 3.23 Å) and 5 Ca (2 at 3.30, 1 at 3.37 and 2 at 3.50 Å)"}, "shortest_distances_of_other_pairs_Å": {"Ca–Ca": 3.81}, "lowest_mixture_of_other_formulas": [{"formula": "CaRhIn2", "space_group": "Pnma", "share_of_atoms": 0.571, "formation_energy_eV_per_atom": -0.633, "structure_is_from": "the Materials Project"}, {"formula": "CaRhIn", "space_group": "Pnma", "share_of_atoms": 0.429, "formation_energy_eV_per_atom": -0.614, "structure_is_from": "the Materials Project"}], "energy_above_that_mixture_meV_per_atom": 4}, "structure": {"cell": {"a": 10.407, "b": 4.231, "c": 7.678, "beta": 112.92}, "sites": [["Ca", "4i", 0.3525, 0, 0.216], ["Rh", "4i", 0.3693, 0, 0.7953], ["In", "2a", 0, 0, 0], ["In", "4i", 0.1362, 0, 0.4485]], "relaxed_in": "r²SCAN", "before_relaxation": {"source": "a calculated one from the Alexandria database", "space_group": "C2/m", "cell": {"a": 10.453, "b": 4.261, "c": 7.712, "beta": 112.47}, "sites": [["Ca", "4i", 0.3519, 0, 0.2145], ["Rh", "4i", 0.3676, 0, 0.7956], ["In", "2a", 0, 0, 0], ["In", "4i", 0.1347, 0, 0.4487]]}}, "notes_on_the_results": {"notes": ["The relaxed crystal is itself among the listed phases, one built by analogy with a form of Sr₂Rh₂In₃.", "No lower state came from starting with parallel or opposed spins."]}, "run_times": {"relaxation_and_ground_state": ["The learned potential PET-MAD, first guess at the structure, which DFT may not use (7 atoms): 17 s on 4 vCPUs (AMD EPYC).", "r²SCAN single point, 7 runs (7 atoms): from 8 s (240 k-points, light settings) to 18 s (240 k-points, spin-polarised, light settings) on 4 vCPUs (AMD EPYC), summing to 81 s.", "r²SCAN single point, 5 runs: from 8 s (7 atoms, 576 k-points) to 15 s (14 atoms, 120 k-points, spin-polarised, light settings) on 16 vCPUs (AMD EPYC), summing to 56 s.", "r²SCAN relaxation, 2 runs (7 atoms, 5 steps): 9 s (240 k-points) and 17 s (576 k-points) on 16 vCPUs (AMD EPYC).", "r²SCAN single point with band energies (7 atoms, 288 k-points, bands at 424 k-points): 12 s on 16 vCPUs (AMD EPYC).", "Together these used 32 vCPU-minutes."]}}